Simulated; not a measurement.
{"formula": "Ti2Ge", "space_group": "Pnma", "property": "magnetic ordering temperature, exchange couplings and magnons", "method": {"name": "r²SCAN linear response, with a classical Monte Carlo", "program": "The DFT code and UppASD 6.0.2"}, "notes": ["The spins are turned slightly, with all the electrons free to relax, and the energy is mapped on E = −Σ J e·e over pairs of unit vectors, so a positive J favours parallel spins.", "The model leaves out anisotropy, which can hold a collinear order against a small gain.", "The Curie–Weiss temperature is much rougher than an ordering temperature, and can have the wrong sign where couplings compete.", "A coupling's neighbours are the number of such pairs that an atom of its first site has, on average.", "An element's sites are numbered as they come in the structure."], "caution": "Some of these results are doubtful; see the notes after them.", "structure": {"cell": {"a": 5.416, "b": 4.279, "c": 8.23}, "sites": [["Ti", "4c", 0.1069, 0.25, 0.1929], ["Ti", "4c", 0.1547, 0.25, 0.5379], ["Ge", "4c", 0.184, 0.25, 0.864]], "relaxed_in": "r²SCAN", "starting_structure": "a calculated one from the Open Quantum Materials Database"}, "values": {"neel_temperature_K": null, "mean_field_temperature_K": null, "curie_weiss_temperature_K": 47, "model_keeps_the_order": false, "magnon_bandwidth_meV": null, "mean_spins_with_what_they_induce_μB": {"Ti1": 0.53, "Ti2": 0.62}, "chief_couplings": [{"pair": "Ti2–Ti2", "distance_Å": 2.79, "neighbours": 2, "spins": "opposed", "J_meV": 14.0}, {"pair": "Ti2–Ti2", "distance_Å": 4.75, "neighbours": 4, "spins": "parallel", "J_meV": 2.5}, {"pair": "Ti1–Ti2", "distance_Å": 2.81, "neighbours": 2, "spins": "parallel", "J_meV": 12.3}, {"pair": "Ti1–Ti2", "distance_Å": 2.85, "neighbours": 1, "spins": "parallel", "J_meV": -5.4}, {"pair": "Ti1–Ti2", "distance_Å": 3.1, "neighbours": 1, "spins": "opposed", "J_meV": -0.7}, {"pair": "Ti1–Ti2", "distance_Å": 3.39, "neighbours": 2, "spins": "opposed", "J_meV": -1.6}, {"pair": "Ti1–Ti2", "distance_Å": 3.52, "neighbours": 1, "spins": "opposed", "J_meV": -12.8}, {"pair": "Ti1–Ti2", "distance_Å": 5.54, "neighbours": 2, "spins": "opposed", "J_meV": -3.0}, {"pair": "Ti1–Ti1", "distance_Å": 2.87, "neighbours": 2, "spins": "opposed", "J_meV": -11.1}]}, "ground_state": {"method": "r²SCAN", "program": "dft", "energy_above_hull_meV_per_atom": 68, "magnetic_order": "antiferromagnetic", "kind_of_order_is_decided_in_this_method": false}, "notes_on_the_results": {"notes": ["The state that began with all its spins parallel has moments of quite other sizes, and lies 0.082 meV per spin above this order in r²SCAN, which is far less than in the model. So its spins don't follow the model, and none of these values can be relied on.", "In this calculation it is a metal.", "All of one atom's couplings add up to: Ti1 +62.2, Ti2 +16.9 meV. In such a sum each counts as positive where it favours this order. The model fades them out between 12 and 24 Å, and each sum is of the faded ones, though the chief couplings are given whole. In the model, parallel spins lie 16 meV per spin above this order, with the structure held.", "Cooled in UppASD, the model ends in a spiral or canted state, 3.6 meV per spin below this order. That gain is 15.3% of the cooled state's energy. In that state the Ti2–Ti2 pairs at 2.79 Å that are opposed in this order have a mean cosine of +0.28, and the Ti1–Ti2 pairs at 2.81 Å that are parallel in this order have a mean cosine of +0.64.", "In a classical Monte Carlo (UppASD) the cooled state orders at 106 K, against 187 K in mean field. Since that state isn't the collinear order that was calculated, neither of its temperatures is given as a value. Couplings from small turns may not hold so far from the calculated order, so they suggest only that turning some spins would lower it. Moments this small change their size as they turn, which the model leaves out, so the temperatures may be wrong by a factor of two or more.", "The response is on a k-mesh of 432 points, with a smearing of 0.1 eV.", "A metal's distant couplings converge slowly. In our test on 142 metals of up to 16 atoms, by the force theorem, a k-mesh 1.5 times as fine, with the couplings faded out by 36 Å, changed the mean-field temperature by a median 1%. It changed those stiffnesses and magnon speeds that we would give as values by a median 3%, and one in ten by over 14%, and it reversed the order's stability against small turns in 9 of the metals.", "The remaining notes are on the crystal's structure and ground state.", "The crystal lies 68 meV per atom above another structure of this formula, one from Alexandria in space group P-62m.", "The magnetic order is undecided, since the lowest states are too close to rank with confidence. DFT often gives a metal weak moments that the real one lacks, so this one's may not be real."]}, "run_times": {"this_property": ["r²SCAN single point (12 atoms, 80 k-points, spin-polarised, light settings): 22 s on 4 vCPUs (AMD EPYC).", "r²SCAN single point with exchange couplings (12 atoms, 432 k-points, spin-polarised): 53 min on 16 vCPUs (Intel Xeon).", "UppASD, classical Heisenberg Monte Carlo temperature scan with the model's ground state (8 spins and 9,784 couplings per cell, supercells of some thousands of spins): 12 min on 4 vCPUs (AMD EPYC).", "Together these used 15 vCPU-hours."]}}